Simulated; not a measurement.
{"formula": "Mg6NiO8", "space_group": "Fm-3m", "property": "spin–orbit splittings at the band edges", "method": {"name": "r²SCAN with spin–orbit coupling", "program": "dft", "known_error": "In our tests on 11 semiconductors with no atom heavier than tellurium, r²SCAN's split-off energies were typically 5% under the measured ones (in Carrier and Wei, arXiv:cond-mat/0403409), while its gaps are usually too narrow, and its spin splittings have had only one test against measurement (Sakano et al., arXiv:1205.3005)."}, "notes": ["The bands, and so the gap, were made self-consistent with spin–orbit coupling, with no atom moved.", "The crystal has an inversion, which with time reversal keeps every level twofold, so no band's spins are split.", "Coordinates of k are in the reciprocal axes of the conventional cell.", "The remaining notes are on the crystal's structure and ground state.", "In a compound of low-spin Fe, Co or Ni without moments, the gap in r²SCAN+U can be too wide as well as too narrow."], "structure": {"cell": {"a": 8.328}, "sites": [["Mg", "24d", 0, 0.25, 0.25], ["Ni", "4a", 0, 0, 0], ["O", "8c", 0.25, 0.25, 0.25], ["O", "24e", 0.2275, 0, 0]], "relaxed_in": "r²SCAN+U (U = 2.4 eV on Ni)", "starting_structure": "a calculated one from the Alexandria database"}, "values": {"r²SCAN_gap_without_the_coupling_eV": 2.05, "r²SCAN_gap_with_the_coupling_eV": 2.04, "valence_top_at": "near k = (0.19, 0, 0)", "conduction_bottom_at": "X", "valence_spin_splitting_meV": 0, "valence_spin_splitting_coefficient_α_eV_Å": 0, "conduction_spin_splitting_meV": 0, "conduction_spin_splitting_coefficient_α_eV_Å": 0}, "ground_state": {"method": "r²SCAN+U", "program": "dft", "energy_above_hull_meV_per_atom": 0, "magnetic_order": "none"}, "notes_on_the_results": {"notes": ["Without the coupling, neither edge is a threefold level that lies clear of the other bands, so no split-off energy is given."]}, "run_times": {"this_property": ["r²SCAN single point, 2 runs (15 atoms): 2 s (4×4×4 k-mesh) and 3 s (7×7×7 k-mesh) on 4 vCPUs (AMD EPYC).", "r²SCAN single point with band energies, 3 runs (15 atoms, 4×4×4 k-mesh): from 3 s (bands at 17 k-points) to 10 s (bands at 34 k-points) on 4 vCPUs (AMD EPYC), summing to 20 s.", "r²SCAN+SOC single point with band energies (15 atoms, 4×4×4 k-mesh, with a search for the band edges): 33 s on 16 vCPUs (AMD EPYC).", "Together these used 10 vCPU-minutes."]}}